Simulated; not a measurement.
{"formula": "V5CrGe2", "space_group": "P-4m2", "property": "magnetic ground state among collinear orders", "method": {"name": "r²SCAN", "program": "dft", "known_error": "On metals of V to Ni other than oxides and halides in our tests, it told rightly whether a magnet has a net moment or is an antiferromagnet in 82 of 96, made strong magnets' net moments 14% too large on average, and gave moments to 13 of 22 that have no magnetic order. Its competing phases and elements may have used any of our builds. Put on one zero, their energies agreed within 0.13 meV per atom in nine of ten, but about one magnetic run in fifty ended in another state."}, "notes": ["The moments are spins alone, and a site's is that within a sphere whose radius is about 0.4 of its atom's shortest bond.", "A label such as V1 counts that element's sites, in the structure's order.", "r²SCAN puts the magnetic metals Cr, Fe and Co too low in energy beside many of their compounds, so one that has been made can seem unstable, most of all where that element is among its competing phases.", "Plain r²SCAN's moments in the antiferromagnetic metals that we tested were about right where the measured ones are large, but 1 to 2 μB too high where those are about 2 μB or less. Plain r²SCAN also gives moments, small or large, to many metals that have no magnetic order."], "caution": "Some of these results are doubtful; see the notes after them.", "structure": {"cell": {"a": 4.718, "c": 4.708}, "sites": [["V", "1a", 0, 0, 0], ["V", "4k", 0.253, 0.5, 0.2497], ["Cr", "1d", 0, 0, 0.5], ["Ge", "2g", 0, 0.5, 0.7508]], "relaxed_in": "r²SCAN", "starting_structure": "a calculated one from the Open Quantum Materials Database"}, "values": {"magnetic_order": "antiferromagnetic", "kind_of_order_is_decided_in_this_method": true, "net_moment_μB_per_formula_unit": 0.0, "site_moments_μB": {"V1": [0.78, -0.78], "Cr": [1.5, -1.5]}, "list_of_orders": [{"order": "the ground state's order (spins opposed in all of the Cr–V1 pairs at 2.36 Å and 2/3 of the V1–V1 pairs at 4.71 Å)", "energy_meV_per_magnetic_atom": -6.8}, {"order": "spins opposed in all of the Cr–V1 pairs at 2.36 Å and none of the V1–V1 pairs at 4.71 Å (0.6 μB on V)", "energy_meV_per_magnetic_atom": 0}, {"order": "no moments", "energy_meV_per_magnetic_atom": 12.7}]}, "ground_state": {"method": "r²SCAN", "program": "dft", "energy_above_hull_meV_per_atom": 8}, "notes_on_the_results": {"notes": ["By their coarse meshes of k-points, the list's energies can be several meV off.", "Spins are opposed in all of the Cr–V1 pairs at 2.35 Å. The spins form alternating (112) layers, 1.9 Å apart.", "This is the lowest state found from 20 collinear starts. The list's distances and energies, per magnetic atom, are from rougher runs with fewer k-points, on the structure relaxed from parallel spins. With the two compared states relaxed and with the full k-points, this state lies 7.8 meV per magnetic atom below the state that parallel spins led to. Some spins of a parallel start turned over by themselves, so there is no relaxed parallel state to compare with. The atoms that count as magnetic here are 1/5 of the V and all of the Cr."]}}